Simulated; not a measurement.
{"fragment": "Al(CH3)2Cl", "formula": "AlC2H6Cl", "covered_by": "(Cp)*, 7 in the cell, or 3.8 a nm²", "abbreviations": {"Cp": "cyclopentadienyl, C5H5"}, "face": "θ-CuAl₂(001)", "about": "Part of a network of reactions for the thermal atomic layer deposition of CuAl2 on itself. The slab was cut from the crystal at rev-vdW-DF2's lattice (a = 6.044, c = 4.870 Å), and is 7.1 Å thick, with its lowest 55% of atoms held and Al outermost. In rev-vdW-DF2 it had the lowest surface energy of 29 endings of 9 low-index faces that aren't polar, each in its smallest cell, at chemical potentials midway between those of the film's equilibria with its two neighbouring solids. In rev-vdW-DF2's tests of this slab with Cl, CO and an adatom, a finer k-mesh than the energies' moved an energy of adsorption by up to 0.07 eV (5.8%), a wider cell (where the site was the same) by 0.02 eV (1.8%), and more held layers by 0.10 eV (8.0%), where the percentages are of those energies' mean size. The film is taken to be this form of the crystal, though it may grow in another, or be amorphous.", "method": "Plane-wave PAW DFT in our DFT code. rev-vdW-DF2 made the structures and vibrations, from starts that learned potentials proposed, and r²SCAN+rVV10, optB88-vdW and RPBE are single points on those structures. optB88-vdW is close kin to rev-vdW-DF2, so their agreement shows little. RPBE has no dispersion, so it binds large fragments too weakly, to the slab and to each other. A star marks what is adsorbed. Energies are electronic, with no zero-point energy unless they say so. PET-MAD ran with D3 dispersion. The slab is Al80Cu30, with its lowest 60 atoms held, in a cell of 1.83 nm² by 27.5 Å, with a dipole correction. Its k-mesh is 2×2 shifted for structures and 3×3 for energies, which are extrapolated from a Gaussian smearing of 0.2 eV. Each energy had a search for lower electronic states. rev-vdW-DF2's also tested for a magnet, and the other methods have spin only where it found one. In a bond or a structure the slab's atoms are marked (s) and the layer's (l), and z is from the slab's highest atom under the layer alone. Atoms count as bonded within 1.22 times the sum of their covalent radii plus 0.1 Å, and hollows of different stacking aren't told apart. Wavenumbers are with the slab held still, so by the reduced mass the stretch of a bond to one of its atoms is too low, by up to about half where that atom is much the lighter. The layer is held still too, so the stretch of a heavy atom's bond to one of its light atoms can be several times too low. The layer's copies are spectators, and whatever the equation names is added to them. Every structure has that same count, which stay whole on the slab but are arranged anew, and its energy is taken against the layer alone, as its own search arranged it, which needn't be the lowest way. What is added can squeeze the spectators into the rest of a small cell, which can cost more than on a wide face at this coverage. Only a metal atom that is added, bare or in a complex, may bond to spectators, and not if one of its ligands is their like. Any other bond to one counts as another species, and so as another step. Whether such a layer would form, or last at a process's temperature, isn't tested here.", "the_layer_alone_in_rev-vdW-DF2": {"copies_by_their_bonds": {"C to 1 Al (×3)": 3, "C to 1 Al (×2)": 2, "C to 1 Al": 2}, "it_rebuilds_the_face": "It moves atoms of the slab by up to about 0.9 Å."}, "known_errors": ["Against 9 binding energies of H, O and small molecules on Ru, Rh and Ir, derived from measurements, the mean absolute error was 0.33 eV (29% of the mean size) in rev-vdW-DF2, 0.49 (43%) in r²SCAN+rVV10, 0.33 (29%) in optB88-vdW and 0.29 (25%) in RPBE. In rev-vdW-DF2, all of them were too strong. RPBE's error is mostly that of NH₃ and two alkanes, which it binds too weakly or not at all. In rev-vdW-DF2, 7 differences between them of over 0.2 eV (0.61 on average) were 25% off, and 100% had the right sign. So rev-vdW-DF2 missed our pass mark (0.2 eV and 25%, with differences under 50% off and 85% right in sign). Trends between faces are barely tested. No measured case had a halogen, a precursor or a large ligand, or was on Mo or a compound.", "In all 26 whole reactions that were checked against tabulated enthalpies (of metal halides, carbonyls and RuO₄), all four methods put the way from the gaseous precursor to the film too far uphill, by a mean 1.6 to 1.9 eV a molecule (47% to 57% of the mean size). Their spread doesn't show this error, and how it's shared among the steps is unknown.", "That check is of clean faces. Among spectators only two values were checked, water's binding among O on Ru and CO's barrier to burning among O on Rh (with 0.44 of a layer, against the measured 0.5), and the mean absolute error was 0.18 eV (20% of the mean size) in rev-vdW-DF2, 0.33 (37%) in r²SCAN+rVV10, 0.18 (21%) in optB88-vdW and 0.27 (30%) in RPBE. These are too few for a pass.", "A lower arrangement may exist. A fragment that is no step's reactant has seldom had such a start.", "Of 161 random states and tops on covered faces, a search twice as long from another seed found one lower by over 0.1 eV for 29 (18%), by 1.12 eV at most, and only a higher one for 25. It found one for 1 of the 2 that had none.", "In 14 random cases with no spin in the narrower cells, VASP's r²SCAN+rVV10 gave the saddles' heights over their two ends within 0.008 eV of this program's on average (1.0% of their mean size), and 0.04 eV at worst."], "search": "The learned potential PET-MAD relaxed 112 starts, and then 240 changes to the lowest. The starts brought the free molecule down onto the layer or into a hole in it, or took its poses from the clean face, so a lower form may lie behind a barrier. Some were set aside, as a spectator rose out of contact with the slab (14 starts); two spectators came within bonding distance (11 starts); one of the slab's atoms left its site (6 starts). Another learned potential relaxed the lowest again. DFT relaxed 5 of the proposed structures.", "reaction": "Al(CH3)2Cl(g) → Al(CH3)2Cl*", "its_energy_eV": {"covered": {"rev-vdW-DF2": -0.89, "r²SCAN+rVV10": -1.01, "optB88-vdW": -1.03, "RPBE": -0.07, "range": "0.96 eV, 128% of their mean size (0.14 eV without RPBE)", "signs": "agree"}, "clean": {"rev-vdW-DF2": -1.33, "r²SCAN+rVV10": -1.44, "optB88-vdW": -1.39, "RPBE": -0.57}}, "rise_from_the_clean_face_eV": {"rev-vdW-DF2": 0.44, "r²SCAN+rVV10": 0.44, "optB88-vdW": 0.36, "RPBE": 0.5, "range": "0.14 eV, 32% of their mean size (0.08 eV without RPBE)", "signs": "agree"}, "in_rev-vdW-DF2": {"bonded": "it lies clear of the slab; Al to a spectator's C", "bonded_on_the_clean_face": "Al to 2 Al; Cl to 1 Al", "bonds_to_the_slab_Å": "none, and the nearest contact is 4.70 Å", "own_bonds_Å": {"Al1–C2": 1.97, "Al1–C6": 1.97, "Al1–Cl10": 2.21}, "bader_charge_e": -0.03, "bader_charges_e": {"Al1": 2.28, "C2": -0.7, "C6": -0.69, "Cl10": -0.83}, "work_function_eV": {"the_layer_alone": 4.17, "with_it": 4.56}, "wavenumbers_cm-1": "20 34 48 95 106 118 125 150 166 175 206 379 562 584 614 669 683 704 1177 1186 1396 1402 1403 1408 2918 2920 2984 2985 2992 2996", "to_the_nearest_spectators_Å": ["Al1–C(l) 2.32", "H9–H(l) 2.78", "Cl10–H(l) 2.85"], "structure_Å": "Al1 0.00 0.00 4.64; C2 1.62 -0.33 5.70; H3 1.87 -1.40 5.74; H4 1.49 0.01 6.74; H5 2.50 0.21 5.30; C6 -1.64 -1.07 4.81; H7 -2.46 -0.70 4.16; H8 -2.02 -1.01 5.85; H9 -1.48 -2.13 4.59; Cl10 -0.43 2.15 4.37; C(l) 0.83 -0.21 2.48; H(l) -3.04 -3.11 2.51; H(l) 1.62 2.84 2.52"}, "notes": ["Some of the clean face's values are from a cell of another width.", "Al(CH3)2Cl* is bound differently on the clean face (Al to 2 Al; Cl to 1 Al), so the two faces' values are of unlike states."], "doubts": ["Some of these results are doubtful; see the notes after them."], "notes_on_the_results": {"doubts": ["Al(CH3)2Cl*, with the layer, moves an atom of the slab by about 0.87 Å, so it doesn't simply lie on the face as that was cut.", "In rev-vdW-DF2 2 of 5 starts of Al(CH3)2Cl* didn't stay as they were. The lowest of those bonded to a spectator, or changed or pushed off one, 0.04 eV above the given state."]}, "run_times": ["a search for a fragment's layers with the learned potential PET-MAD (260 atoms): 10,960 s on 16 vCPUs (AMD EPYC).", "anneals by molecular dynamics, and relaxations with a learned potential, and not DFT (180 atoms): 95 s on one shared H100.", "relaxations with a learned potential, and not DFT, 2 runs (180 to 190 atoms): 2 to 4 s each on one shared H100.", "rev-vdW-DF2 relaxation of a slab in our DFT code, 9 runs (180 to 190 atoms): 311 to 1,064 s each on 16 vCPUs (AMD EPYC, Intel Xeon).", "rev-vdW-DF2 single point on a slab in our DFT code, with a search for lower electronic states, 5 runs (180 to 190 atoms): 63 to 484 s each on 16 vCPUs (AMD EPYC).", "a search for a fragment's poses with the learned potential PET-MAD (120 atoms): 1,114 s on 16 vCPUs (AMD EPYC).", "a search for a fragment's poses among spectators with the learned potential PET-MAD (190 atoms): 4,610 s on 16 vCPUs (AMD EPYC).", "r²SCAN+rVV10 single point on a slab in our DFT code, with a search for lower electronic states, 3 runs (180 to 190 atoms): 308 to 444 s each on 16 vCPUs (AMD EPYC, Intel Xeon).", "optB88-vdW single point on a slab in our DFT code, with a search for lower electronic states, 3 runs (180 to 190 atoms): 135 to 282 s each on 16 vCPUs (AMD EPYC, Intel Xeon).", "RPBE single point on a slab in our DFT code, with a search for lower electronic states, 3 runs (180 to 190 atoms): 86 to 225 s each on 16 vCPUs (AMD EPYC, Intel Xeon).", "rev-vdW-DF2 force constants of an adsorbate by finite differences in our DFT code, 2 runs (190 atoms): 919 to 950 s each on 16 vCPUs (AMD EPYC).", "rev-vdW-DF2 relaxation with a molecule's height held in our DFT code, with the learned potential PET-MAD choosing the steps (190 atoms): 761 s on 16 vCPUs (Intel Xeon)."]}